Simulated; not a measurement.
{"formula": "BaCa2MgSi2O8", "space_group": "P-3", "property": "point defect", "of": {"defect": "Al on Mg's site"}, "method": {"name": "r²SCAN supercell at one k-point, searched from several starting structures in PBEsol, corrected for its size, and set against HSE06's band edges", "program": "VASP 6.6.1, with our DFT code for the band edges and the permittivity, and pydefect 0.10.1 for the correction", "known_error": "Twenty donors' levels were 0.15 eV from measured ones on average, but the seven deeper than 0.1 eV were 0.4 off and the worst 1.4; formation energies were 0.5 eV off for Schottky and Frenkel pairs, nearly all in halides, and a like calculation of neutral oxygen vacancies was 0.8 eV off."}, "notes": ["Charges from +1 to −1 were calculated, in a supercell of 112 atoms whose images lie 10.9 Å apart. There, at one mean-value k-point, away from Γ, VASP relaxed nine defect structures with PBEsol, and then, with r²SCAN, the best at each charge that the defect held. A relaxation stops, often at its first step in the second functional, once it is predicted to gain under 4 meV more in the first or 8 meV in the second, and that gain is counted. One that runs out of steps may have up to 50 meV left. The size correction (after Kumagai and Oba) uses a static permittivity of 10.2 to 13.8 by axis.", "The remaining notes are on the crystal's structure and ground state.", "The gap in r²SCAN is typically 20 to 30% too narrow, by our tests."], "caution": "Some of these results are doubtful; see the notes after them.", "structure": {"cell": {"a": 5.425, "c": 6.8}, "sites": [["Ba", "1a", 0, 0, 0], ["Ca", "2d", "1/3", "2/3", 0.3407], ["Mg", "1b", 0, 0, 0.5], ["Si", "2d", "1/3", "2/3", 0.7727], ["O", "2d", "1/3", "2/3", 0.0085], ["O", "6g", 0.1163, 0.3544, 0.6752]], "relaxed_in": "r²SCAN", "starting_structure": "a measured one from the Crystallography Open Database"}, "values": {"host_band_gap_eV": 6.93, "stable_charges": null, "transition_levels": [{"charges": "+1/0", "above_valence_band_eV": null, "below_conduction_band_eV": null}], "formation_energy_with_fermi_level_at_valence_band_top_eV": {"+1": -3.49, "0": null}, "formation_energy_with_fermi_level_in_mid_gap_eV": -0.02, "growth_for_these_energies": {"favours_the_defect": "most", "chemical_potentials_from_elements_at_0_K_eV": {"Al": -1.03, "Mg": -1.24}, "in_equilibrium_with": ["elemental Si", "solid Ca₂SiO₄ from the Materials Project", "solid Ba₃CaSi₂O₈ from Alexandria", "solid BaAl₂O₄ from the Materials Project", "solid Ca₃Al₂Si₃O₁₂ from the Materials Project"]}}, "ground_state": {"method": "r²SCAN", "program": "our DFT code", "energy_above_hull_meV_per_atom": 0, "magnetic_order": "none"}, "notes_on_the_results": {"notes": ["Aligned by the mean electrostatic potential, HSE06's valence-band top lies 0.79 eV below r²SCAN's, and its conduction-band bottom 0.15 eV above r²SCAN's, whose gap is 5.99 eV with the supercell's settings. Unless it is said below, a deep level stays put while those edges move, so its depth changes by that edge's shift.", "The level (+1/0) isn't settled: at a charge of 0, the search for a trapped electron found only one that has at most a quarter of its orbital on any one atom, and whose depth this method can't give. Such a carrier can still be a small polaron that one atom shares with its neighbours. By r²SCAN or r²SCAN+rVV10, with the self-interaction taken out, most that we examined had over two thirds of their orbital on seven atoms. Whatever that state's energy, the charges +1 and −1 cross 6.80 eV above the valence-band top and 0.13 eV below the conduction-band bottom, so the donor level is at least that deep.", "At a charge of +1, it has 6 O at 1.95 Å, where Mg had 6 O at 2.07 Å. At a charge of −1, it has 5 O at 2.01 to 2.18 Å, where Mg had 6 O at 2.07 Å (of which 1 O is now 3.43 Å away), and one O atom has moved 1.6 Å away from the defect's site.", "These further numbers aren't settled. At a charge of 0 the search for a trapped electron found one that is bound by 0.86 eV, but only 22% of it lies on its leading atom. The distortion that traps the electron costs 2.47 eV, so that its light would peak at 3.61 eV.", "Whether a charge more negative than 0 is stable isn't known, since that turns on an energy that this method can't give.", "These numbers aren't settled, and are only for information. The charges that came out stable are +1 and −1. With the Fermi level at the valence-band top, the formation energy came out at 3.41 eV or less at a charge of 0 and 10.11 eV at −1. A bound isn't a run's energy, but that of the next charge with a weakly bound carrier added. Counted from the valence-band top, the runs put the level (+1/−1) at 6.80 eV.", "O₂ is taken as no richer than at 1000 K and 1 bar, and all else is at 0 K. With the Fermi level less than 3.49 eV above the valence-band top its energy is below zero, so it would form until it had pushed the Fermi level back.", "Only the nearest neighbours are listed, so longer bonds may be left out. HSE06 often makes so wide a gap too narrow, by a few tenths of an eV or, in the widest, by over 2 eV, so levels may lie further from one edge or both than is given, and one just inside the true gap may be missed. The edges' error also passes into the formation energies of charged states, and of those with a shallow or localised carrier.", "The remaining notes are on the crystal's structure and ground state.", "Learned potentials relaxed some other structures of this formula and put them higher, and DFT didn't calculate them, so one may still be lower."]}, "run_times": {"this_property": ["Our DFT code, r²SCAN single point (14 atoms, 72 k-points): 8 s on 4 vCPUs (AMD EPYC).", "Our DFT code, HSE06 single point with band energies (14 atoms, 36 k-points, bands at 1 k-point): 34 s on 16 vCPUs (AMD EPYC).", "Our DFT code, r²SCAN single point with band energies (14 atoms, 135 k-points, bands at 4 k-points): 8 s on 4 vCPUs (AMD EPYC).", "Our DFT code, r²SCAN DFPT Γ-point phonons, permittivity and Born charges with their ground state (14 atoms, 72 k-points, further k-points of its own for the field's response): 18 s on 16 vCPUs (AMD EPYC).", "pydefect, finite-size charge corrections, 15 runs: 2 to 4 s each on 4 vCPUs (AMD EPYC), summing to 41 s.", "Its runs, timed or not, include those on the perfect crystal, and any on an element, but not those behind its hull of competing phases."]}}